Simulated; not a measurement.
{"title": "Infrared bands before and after a step. Neutral ligand's displacement, on hydroxylated α-Al₂O₃(0001), with 15.3 bridging OH per nm²: a surface O displaces CO from Ru(chd)(CO)₃", "sort": "neutral ligand's displacement", "process": "Steps of this sort occur in a precursor's half-cycle of atomic layer deposition. These molecules and this surface are one of many combinations that were calculated for comparison, and need not be a working process.", "equation": "Ru(chd)(CO)₃ → Ru(chd)(CO)₂* + CO", "notation": "A star marks what is bound to the surface. chd is 1,3-cyclohexadiene and CO is carbonyl.", "surface": "hydroxylated α-Al₂O₃(0001), with 15.3 bridging OH per nm²", "molecules": ["Ru(chd)(CO)₃, tricarbonyl(1,3-cyclohexadiene)ruthenium", "CO, carbon monoxide"], "series": [{"series": "on several surfaces: a surface X displaces CO from Ru(chd)(CO)₃", "what_changes": "the surface", "here": "hydroxylated α-Al₂O₃(0001), with 15.3 bridging OH per nm²"}, {"series": "on hydroxylated α-Al₂O₃(0001), with 15.3 bridging OH per nm²: a surface O displaces CO from a precursor of Ru", "what_changes": "the rest of the precursor", "here": "Ru(chd)(CO)₃"}], "method": {"structures": "The slab was cut from the bulk crystal, with 4 Al–O₃–Al layers, of which the lowest is held. Each outer Al was replaced by three H. Its back is bare and relaxed. The cell has r²SCAN+rVV10's own lattice constants. A learned potential (or in a few steps a rule) proposed the step's product, and r²SCAN+rVV10 in our DFT code relaxed it and the surface before the step. Lower forms may exist. The periodic cell is 12.58 by 12.58 Å at 120°, with about 10 Å of vacuum along z. For this record each method relaxed all but the 35 held atoms again, in that same cell, by our quasi-Newton optimiser on VASP's forces, to 0.015 eV/Å unless a doubt says otherwise.", "dft": "Plane-wave PAW DFT in VASP 6.6.1, with a cutoff of 520 eV, the Γ point alone, Gaussian smearing of 0.01 eV, a dipole correction, and no spin unless a note says so. A value is r²SCAN+rVV10's unless it names another method.", "vibrations": "Each method's force constants are from central differences of its forces, at ±0.03 Å, or ±0.015 Å for an H on C, N, O, F or another H. Only the atoms whose positions are listed move: the added and the reacting groups, some other groups whose bond to H the step stretches, shortens or turns, and some of the atoms that hold them. The others are held in place, and atoms that a translation of the slab relates share their constants.", "bands": "A band gathers nearby modes with one assignment, and gives their summed intensity and their mean wavenumber, weighted by the intensities of r²SCAN+rVV10's modes. Another method's modes, and those with every moving H replaced by D, are matched by overlap, and left out where that is poor. Modes under 300 cm⁻¹ aren't given, nor the slab's own, nor most that are dark because like groups move out of phase. A band's coupling is the kinetic energy that the held neighbours would have as free masses, as a share of its own. It's stated from 4%, where the band is less sure, and the band is left out from 8%, or from 30% for a ligand's own motion. Some that are given still lie among the slab's own phonons, and would mix with them.", "assignments": "Our code makes the assignments, by each bond's share of the potential energy and the bends' kinetic energies. Shares are rough for bends, and for bonds in a ring or a bridge, so a name with a share under half is unsure too. “On” lists a group's bonded neighbours, and a dash says nothing of a bond's order. Symmetric and antisymmetric compare a bridge's bonds to like atoms, and otherwise the like bonds of the atom that is named first. A skeletal bend changes the directions of the named atom's bonds to heavy atoms. Its share is scaled down above 1100 cm⁻¹, where such motion is mostly recoil. A group is called hydrogen-bonded if its H points towards a C, N, O or F within 2.2 Å, and weakly so within 2.6 Å. Those limits are 2.3 and 2.9 Å for a heavier chalcogen or halogen, and 1.8 and 2.05 Å for a hydride. A force constant is the Cartesian one between the bond's two atoms, along the bond, and not a valence one.", "intensities": "An intensity is the usual double-harmonic one, per mole of cells, for only the named directions of the field. The normal one is from the slope of the whole cell's dipole, so it includes the slab's screening, and is that for a field in the vacuum. That slope is found from the forces in fields of ±0.1 V/Å in PBEsol, and otherwise from the displacements. The in-plane one sums both directions, from PBEsol's Born charges by perturbation theory, with no dipole correction. These are rough on so few k-points, and what their sum misses zero by is taken off the slab's own heavy atoms.", "anharmonicity": "“With anharmonicity” is an estimate for stretches of H, which takes each bond as a Morse oscillator whose exponent is from DFT's forces at ±0.06 Å, with one exponent for all of a carbon's H. It's rough for hydrogen-bonded groups."}, "known_errors": ["Against 27 measured bands of groups on oxides and nitrides, mostly as powders or films, r²SCAN+rVV10's wavenumbers (with anharmonicity for stretches of H, and otherwise harmonic) are a median 1.5% off, or 27 cm⁻¹, with 11 too high. 25 are within 6%, and the worst is 9% off. Of 24 differences of 20 cm⁻¹ or more between like bands, 19 have the right sign, and their median error is 60%. 2 more measured bands couldn't be matched with a calculated one. 1 hadn't finished, and couldn't turn the verdict. That missed our marks, which were a median of 2.5%, nine in ten within 6%, four signs in five, and differences to 50%.", "Intensities weren't checked on surfaces. In 21 measured bands of 8 small gases, r²SCAN+rVV10's are a median 18% off, and lie between 0.7 and 1.6 times the measured ones, which are themselves unsure by 10 to 20%.", "The former's intensities of over 10 km/mol changed by a median of under 1% (at most 87%).", "The former's intensities of over 10 km/mol changed by a median 3% (at most 25%).", "Wavenumbers are unscaled, and are for this one structure at rest, with its periodic images moving in phase. Overtones, Fermi resonances, line widths, temperature, other conformers and sites, and coupling to groups that are held are all left out."], "before_the_step": {"moving_atoms": "H₅O₅", "modes_given": "11 of 30", "bands": [{"assignment": "O–H stretch of OH on two Al", "at": "O121 O123 O124", "modes": 3, "harmonic_per_cm": {"r²SCAN+rVV10": 3865, "rev-vdW-DF2": 3732, "PBEsol": 3757}, "with_anharmonicity_per_cm": 3678, "harmonic_with_D_per_cm": 2813, "bond_Å": {"r²SCAN+rVV10": 0.957, "rev-vdW-DF2": 0.968, "PBEsol": 0.968}, "force_constant_eV_per_Å2": 51.1}, {"assignment": "O–H stretch of OH on two Al", "at": "O114", "modes": 1, "harmonic_per_cm": {"r²SCAN+rVV10": 3806, "rev-vdW-DF2": 3672, "PBEsol": 3674}, "with_anharmonicity_per_cm": 3619, "harmonic_with_D_per_cm": 2769, "bond_Å": {"r²SCAN+rVV10": 0.961, "rev-vdW-DF2": 0.972, "PBEsol": 0.973}, "force_constant_eV_per_Å2": 49.2}, {"assignment": "O–H stretch of hydrogen-bonded OH on two Al", "at": "O128", "modes": 1, "harmonic_per_cm": {"r²SCAN+rVV10": 3584, "rev-vdW-DF2": 3429, "PBEsol": 3403}, "with_anharmonicity_per_cm": 3375, "harmonic_with_D_per_cm": 2609, "normal_intensity_km_per_mol": {"r²SCAN+rVV10": 0.3, "rev-vdW-DF2": 0.2, "PBEsol": 0.2}, "bond_Å": {"r²SCAN+rVV10": 0.973, "rev-vdW-DF2": 0.986, "PBEsol": 0.989}, "force_constant_eV_per_Å2": 43.7, "hydrogen_bond": "2.08 Å from H to O"}, {"assignment": "bend of OH on two Al", "at": "O114 O128", "modes": 1, "harmonic_per_cm": {"r²SCAN+rVV10": 969, "rev-vdW-DF2": 961, "PBEsol": 960}, "harmonic_with_D_per_cm": 727}, {"assignment": "bend of OH on two Al", "at": "O114 O128", "modes": 2, "harmonic_per_cm": {"r²SCAN+rVV10": 920, "rev-vdW-DF2": 902, "PBEsol": 894}, "range_per_cm": [912, 927], "harmonic_with_D_per_cm": 693}, {"assignment": "bend of OH on two Al", "at": "O123 O124", "coupling_percent": 7, "modes": 2, "harmonic_per_cm": {"r²SCAN+rVV10": 809, "rev-vdW-DF2": 793, "PBEsol": 781}, "range_per_cm": [807, 813], "harmonic_with_D_per_cm": 639}, {"assignment": "bend of OH on two Al", "at": "O114 O121 O124", "coupling_percent": 6, "modes": 1, "harmonic_per_cm": {"r²SCAN+rVV10": 764, "rev-vdW-DF2": 749, "PBEsol": 737}, "harmonic_with_D_per_cm": 610}], "strongest_left_out_for_their_coupling": ["bend of OH on two Al", "Al–O stretch of OH on two Al", "symmetric Al–O stretch of OH on two Al", "skeletal bend at OH on two Al"], "agreement": "rev-vdW-DF2's wavenumbers lie a mean 2.6% below r²SCAN+rVV10's, and it agrees on the order of 6 of 6 pairs of bands 20 to 200 cm⁻¹ apart. PBEsol's wavenumbers lie a mean 3.2% below r²SCAN+rVV10's, and it agrees on the order of 6 of 6 pairs of bands 20 to 200 cm⁻¹ apart.", "positions_Å": "O114 1.55 6.67 11.35; O121 0.62 4.21 11.31; O123 5.11 2.66 11.31; O124 4.21 7.32 11.31; O128 3.17 4.65 11.37; H135 1.95 6.38 12.18; H141 0.79 4.47 12.22; H143 5.28 2.92 12.22; H144 4.38 7.58 12.22; H151 3.92 5.27 11.39"}, "after_the_step": {"moving_atoms": "Al₂RuC₈H₁₃O₇", "modes_given": "56 of 93", "bands": [{"assignment": "O–H stretch of weakly hydrogen-bonded OH on two Al", "at": "O123 O124", "modes": 2, "harmonic_per_cm": {"r²SCAN+rVV10": 3861, "rev-vdW-DF2": 3723, "PBEsol": 3713}, "range_per_cm": [3858, 3864], "with_anharmonicity_per_cm": 3672, "harmonic_with_D_per_cm": 2810, "bond_Å": {"r²SCAN+rVV10": 0.957, "rev-vdW-DF2": 0.968, "PBEsol": 0.97}, "force_constant_eV_per_Å2": 50.7, "hydrogen_bond": "2.41 Å from H to C"}, {"assignment": "O–H stretch of weakly hydrogen-bonded OH on two Al", "at": "O114 O121", "modes": 2, "harmonic_per_cm": {"r²SCAN+rVV10": 3757, "rev-vdW-DF2": 3612, "PBEsol": 3583}, "range_per_cm": [3744, 3761], "with_anharmonicity_per_cm": 3554, "harmonic_with_D_per_cm": 2734, "bond_Å": {"r²SCAN+rVV10": 0.962, "rev-vdW-DF2": 0.973, "PBEsol": 0.976}, "force_constant_eV_per_Å2": 48.0, "hydrogen_bond": "2.35 Å from H to C"}, {"assignment": "O–H stretch of hydrogen-bonded OH on two Al and Ru", "at": "O128", "modes": 1, "harmonic_per_cm": {"r²SCAN+rVV10": 3468, "rev-vdW-DF2": 3303, "PBEsol": 3275}, "with_anharmonicity_per_cm": 3251, "harmonic_with_D_per_cm": 2524, "bond_Å": {"r²SCAN+rVV10": 0.981, "rev-vdW-DF2": 0.994, "PBEsol": 0.998}, "force_constant_eV_per_Å2": 41.0, "hydrogen_bond": "2.06 Å from H to O"}, {"assignment": "C–H stretch of CH on two C and Ru", "at": "C160", "modes": 1, "harmonic_per_cm": {"r²SCAN+rVV10": 3160, "rev-vdW-DF2": 3076, "PBEsol": 3093}, "with_anharmonicity_per_cm": 3030, "harmonic_with_D_per_cm": 2340, "normal_intensity_km_per_mol": {"r²SCAN+rVV10": 0.5, "rev-vdW-DF2": 0.4, "PBEsol": 0.4}, "in_plane_intensity_km_per_mol": {"PBEsol": 7.9}, "bond_Å": {"r²SCAN+rVV10": 1.086, "rev-vdW-DF2": 1.094, "PBEsol": 1.095}, "force_constant_eV_per_Å2": 32.4}, {"assignment": "C–H stretch of CH on two C and Ru", "at": "C158 C159 C161", "modes": 3, "harmonic_per_cm": {"r²SCAN+rVV10": 3112, "rev-vdW-DF2": 3031, "PBEsol": 3039}, "range_per_cm": [3109, 3124], "with_anharmonicity_per_cm": 2982, "harmonic_with_D_per_cm": 2294, "normal_intensity_km_per_mol": {"r²SCAN+rVV10": 11, "rev-vdW-DF2": 9.1, "PBEsol": 6.4}, "in_plane_intensity_km_per_mol": {"PBEsol": 7.3}, "bond_Å": {"r²SCAN+rVV10": 1.089, "rev-vdW-DF2": 1.097, "PBEsol": 1.099}, "force_constant_eV_per_Å2": 31.4}, {"assignment": "antisymmetric C–H stretch of CH₂ on two C", "at": "C156 C157", "modes": 1, "harmonic_per_cm": {"r²SCAN+rVV10": 3060, "rev-vdW-DF2": 2978, "PBEsol": 2998}, "with_anharmonicity_per_cm": 2926, "harmonic_with_D_per_cm": 2264, "normal_intensity_km_per_mol": {"r²SCAN+rVV10": 0.1, "rev-vdW-DF2": 0.3, "PBEsol": 0.0}, "in_plane_intensity_km_per_mol": {"PBEsol": 19}, "bond_Å": {"r²SCAN+rVV10": 1.094, "rev-vdW-DF2": 1.103, "PBEsol": 1.104}, "force_constant_eV_per_Å2": 29.4}, {"assignment": "C–H stretch of CH₂ on two C", "at": "C156 C157", "modes": 1, "harmonic_per_cm": {"r²SCAN+rVV10": 3041, "rev-vdW-DF2": 2960, "PBEsol": 2981}, "with_anharmonicity_per_cm": 2906, "harmonic_with_D_per_cm": 2252, "normal_intensity_km_per_mol": {"r²SCAN+rVV10": 1.5, "rev-vdW-DF2": 1.6, "PBEsol": 0.9}, "in_plane_intensity_km_per_mol": {"PBEsol": 4.0}, "bond_Å": {"r²SCAN+rVV10": 1.094, "rev-vdW-DF2": 1.103, "PBEsol": 1.104}, "force_constant_eV_per_Å2": 29.4}, {"assignment": "symmetric C–H stretch of CH₂ on two C", "at": "C156 C157", "modes": 1, "harmonic_per_cm": {"r²SCAN+rVV10": 2999, "rev-vdW-DF2": 2918, "PBEsol": 2938}, "with_anharmonicity_per_cm": 2864, "harmonic_with_D_per_cm": 2186, "normal_intensity_km_per_mol": {"r²SCAN+rVV10": 50, "rev-vdW-DF2": 43, "PBEsol": 37}, "in_plane_intensity_km_per_mol": {"PBEsol": 26}, "bond_Å": {"r²SCAN+rVV10": 1.098, "rev-vdW-DF2": 1.107, "PBEsol": 1.108}, "force_constant_eV_per_Å2": 28.4}, {"assignment": "C–H stretch of CH₂ on two C", "at": "C156 C157", "modes": 1, "harmonic_per_cm": {"r²SCAN+rVV10": 2984, "rev-vdW-DF2": 2904, "PBEsol": 2925}, "with_anharmonicity_per_cm": 2849, "harmonic_with_D_per_cm": 2174, "normal_intensity_km_per_mol": {"r²SCAN+rVV10": 3.2, "rev-vdW-DF2": 2.1, "PBEsol": 2.3}, "in_plane_intensity_km_per_mol": {"PBEsol": 21}, "bond_Å": {"r²SCAN+rVV10": 1.098, "rev-vdW-DF2": 1.107, "PBEsol": 1.108}, "force_constant_eV_per_Å2": 28.3}, {"assignment": "C–O stretch of CO on Ru", "at": "O171 O175", "modes": 1, "harmonic_per_cm": {"r²SCAN+rVV10": 2023, "rev-vdW-DF2": 1963, "PBEsol": 1985}, "harmonic_with_D_per_cm": 2022, "normal_intensity_km_per_mol": {"r²SCAN+rVV10": 0.7, "rev-vdW-DF2": 2.5, "PBEsol": 5.9}, "bond_Å": {"r²SCAN+rVV10": 1.158, "rev-vdW-DF2": 1.167, "PBEsol": 1.166}, "force_constant_eV_per_Å2": 94.4}, {"assignment": "C–O stretch of CO on Ru", "at": "O171 O175", "modes": 1, "harmonic_per_cm": {"r²SCAN+rVV10": 1966, "rev-vdW-DF2": 1910, "PBEsol": 1935}, "harmonic_with_D_per_cm": 1965, "bond_Å": {"r²SCAN+rVV10": 1.159, "rev-vdW-DF2": 1.168, "PBEsol": 1.167}, "force_constant_eV_per_Å2": 93.8}, {"assignment": "scissor of CH₂ on two C", "at": "C156 C157", "share_percent": 62, "mixed_with": "bend of CH on two C and Ru (20%)", "modes": 2, "harmonic_per_cm": {"r²SCAN+rVV10": 1494, "rev-vdW-DF2": 1452, "PBEsol": 1445}, "range_per_cm": [1477, 1498], "harmonic_with_D_per_cm": 1094, "normal_intensity_km_per_mol": {"r²SCAN+rVV10": 2.5, "rev-vdW-DF2": 2.8, "PBEsol": 1.5}, "in_plane_intensity_km_per_mol": {"PBEsol": 2.0}}, {"assignment": "C–C stretch of CH on two C and Ru", "at": "C160", "share_percent": 38, "mixed_with": "bend of CH on two C and Ru (35%); scissor of CH₂ on two C (16%)", "modes": 1, "harmonic_per_cm": {"r²SCAN+rVV10": 1471, "rev-vdW-DF2": 1433, "PBEsol": 1420}, "normal_intensity_km_per_mol": {"r²SCAN+rVV10": 0.1, "rev-vdW-DF2": 0.0, "PBEsol": 1.8}, "in_plane_intensity_km_per_mol": {"PBEsol": 8.5}, "bond_Å": {"r²SCAN+rVV10": 1.414, "rev-vdW-DF2": 1.42, "PBEsol": 1.42}, "force_constant_eV_per_Å2": 30.7}, {"assignment": "bend of CH on two C and Ru", "at": "C158 C159 C160 C161", "share_percent": 47, "mixed_with": "C–C stretch of CH on two C and Ru (22%); wag of CH₂ on two C (15%)", "modes": 2, "harmonic_per_cm": {"r²SCAN+rVV10": 1430, "rev-vdW-DF2": 1393, "PBEsol": 1383}, "range_per_cm": [1419, 1446], "normal_intensity_km_per_mol": {"r²SCAN+rVV10": 2.3, "rev-vdW-DF2": 2.7, "PBEsol": 3.6}, "in_plane_intensity_km_per_mol": {"PBEsol": 3.6}}, {"assignment": "bend of CH on two C and Ru", "at": "C158 C159 C160 C161", "modes": 1, "harmonic_per_cm": {"r²SCAN+rVV10": 1358, "rev-vdW-DF2": 1321, "PBEsol": 1309}, "normal_intensity_km_per_mol": {"r²SCAN+rVV10": 0.6, "rev-vdW-DF2": 0.7, "PBEsol": 1.1}, "in_plane_intensity_km_per_mol": {"PBEsol": 6.2}}, {"assignment": "wag of CH₂ on two C", "at": "C156 C157", "share_percent": 76, "modes": 1, "harmonic_per_cm": {"r²SCAN+rVV10": 1335, "rev-vdW-DF2": 1301, "PBEsol": 1285}, "normal_intensity_km_per_mol": {"r²SCAN+rVV10": 0.4, "rev-vdW-DF2": 0.3, "PBEsol": 0.2}, "in_plane_intensity_km_per_mol": {"PBEsol": 1.1}}, {"assignment": "twist of CH₂ on two C", "at": "C156 C157", "share_percent": 33, "mixed_with": "wag of CH₂ on two C (26%)", "modes": 2, "harmonic_per_cm": {"r²SCAN+rVV10": 1265, "rev-vdW-DF2": 1228, "PBEsol": 1225}, "range_per_cm": [1260, 1272], "normal_intensity_km_per_mol": {"r²SCAN+rVV10": 1.5, "rev-vdW-DF2": 1.4, "PBEsol": 1.0}, "in_plane_intensity_km_per_mol": {"PBEsol": 3.3}}, {"assignment": "twist of CH₂ on two C", "at": "C156 C157", "modes": 1, "harmonic_per_cm": {"r²SCAN+rVV10": 1206, "rev-vdW-DF2": 1168, "PBEsol": 1157}, "harmonic_with_D_per_cm": 926, "normal_intensity_km_per_mol": {"r²SCAN+rVV10": 3.1, "rev-vdW-DF2": 3.2, "PBEsol": 2.8}, "in_plane_intensity_km_per_mol": {"PBEsol": 8.9}}, {"assignment": "bend of CH on two C and Ru", "at": "C158 C159 C160", "share_percent": 69, "mixed_with": "wag of CH₂ on two C (17%)", "modes": 1, "harmonic_per_cm": {"r²SCAN+rVV10": 1173, "rev-vdW-DF2": 1142, "PBEsol": 1131}, "harmonic_with_D_per_cm": 845, "normal_intensity_km_per_mol": {"r²SCAN+rVV10": 0.4, "rev-vdW-DF2": 0.7, "PBEsol": 0.9}, "in_plane_intensity_km_per_mol": {"PBEsol": 5.9}}, {"assignment": "bend of OH on two Al and Ru", "at": "O128", "modes": 1, "harmonic_per_cm": {"r²SCAN+rVV10": 1107, "rev-vdW-DF2": 1107, "PBEsol": 1104}, "harmonic_with_D_per_cm": 807}, {"assignment": "bend of CH on two C and Ru", "at": "C159 C160 C161", "share_percent": 51, "mixed_with": "C–C stretch of CH on two C and Ru (17%)", "modes": 2, "harmonic_per_cm": {"r²SCAN+rVV10": 1105, "rev-vdW-DF2": 1076, "PBEsol": 1074}, "range_per_cm": [1100, 1126], "normal_intensity_km_per_mol": {"r²SCAN+rVV10": 6.9, "rev-vdW-DF2": 2.0, "PBEsol": 2.3}, "in_plane_intensity_km_per_mol": {"PBEsol": 7.1}}, {"assignment": "rock of CH₂ on two C", "at": "C156 C157", "share_percent": 59, "modes": 1, "harmonic_per_cm": {"r²SCAN+rVV10": 1046, "rev-vdW-DF2": 1015, "PBEsol": 1004}, "normal_intensity_km_per_mol": {"r²SCAN+rVV10": 0.6, "rev-vdW-DF2": 1.4, "PBEsol": 0.2}, "in_plane_intensity_km_per_mol": {"PBEsol": 8.1}}, {"assignment": "bend of CH on two C and Ru", "at": "C159 C161", "share_percent": 48, "mixed_with": "skeletal bend at CH on two C and Ru (15%)", "modes": 3, "harmonic_per_cm": {"r²SCAN+rVV10": 1003, "rev-vdW-DF2": 972, "PBEsol": 971}, "range_per_cm": [989, 1040], "normal_intensity_km_per_mol": {"r²SCAN+rVV10": 2.3, "rev-vdW-DF2": 1.6, "PBEsol": 2.3}, "in_plane_intensity_km_per_mol": {"PBEsol": 36}}, {"assignment": "bend of OH on two Al", "at": "O114 O121", "share_percent": 44, "mixed_with": "bend of CH on two C and Ru (31%)", "modes": 1, "harmonic_per_cm": {"r²SCAN+rVV10": 943, "rev-vdW-DF2": 919, "PBEsol": 915}, "harmonic_with_D_per_cm": 722, "normal_intensity_km_per_mol": {"r²SCAN+rVV10": 1.2, "rev-vdW-DF2": 1.3, "PBEsol": 1.4}}, {"assignment": "bend of CH on two C and Ru", "at": "C158 C159 C160", "share_percent": 44, "modes": 1, "harmonic_per_cm": {"r²SCAN+rVV10": 920, "rev-vdW-DF2": 895, "PBEsol": 893}, "normal_intensity_km_per_mol": {"r²SCAN+rVV10": 0.8, "rev-vdW-DF2": 1.0, "PBEsol": 1.2}}, {"assignment": "C–C stretch of CH₂ on two C", "at": "C156 C157", "share_percent": 24, "mixed_with": "bend of CH on two C and Ru (20%)", "modes": 1, "harmonic_per_cm": {"r²SCAN+rVV10": 890, "rev-vdW-DF2": 871, "PBEsol": 874}, "normal_intensity_km_per_mol": {"r²SCAN+rVV10": 0.0, "rev-vdW-DF2": 0.0, "PBEsol": 0.2}, "bond_Å": {"r²SCAN+rVV10": 1.518, "rev-vdW-DF2": 1.521, "PBEsol": 1.515}, "force_constant_eV_per_Å2": 17.8}, {"assignment": "bend of OH on two Al and Ru", "at": "O128", "share_percent": 72, "modes": 1, "harmonic_per_cm": {"r²SCAN+rVV10": 872, "rev-vdW-DF2": 841, "PBEsol": 825}, "normal_intensity_km_per_mol": {"r²SCAN+rVV10": 0.4, "rev-vdW-DF2": 2.6, "PBEsol": 0.7}}, {"assignment": "bend of CH on two C and Ru", "at": "C158 C160", "share_percent": 44, "mixed_with": "C–C stretch of CH₂ on two C (17%)", "modes": 3, "harmonic_per_cm": {"r²SCAN+rVV10": 860, "rev-vdW-DF2": 838, "PBEsol": 844}, "range_per_cm": [848, 864]}, {"assignment": "rock of CH₂ on two C", "at": "C156 C157", "share_percent": 77, "modes": 1, "harmonic_per_cm": {"r²SCAN+rVV10": 817, "rev-vdW-DF2": 794, "PBEsol": 781}, "harmonic_with_D_per_cm": 625, "normal_intensity_km_per_mol": {"r²SCAN+rVV10": 0.4, "rev-vdW-DF2": 2.7, "PBEsol": 0.3}}, {"assignment": "bend of OH on two Al", "at": "O114 O121 O123 O124", "share_percent": 77, "coupling_percent": 5, "modes": 3, "harmonic_per_cm": {"r²SCAN+rVV10": 806, "rev-vdW-DF2": 790, "PBEsol": 778}, "range_per_cm": [801, 823], "by_field_per_cm": {"normal": 823, "in_plane": 806}}, {"assignment": "bend of OH on two Al", "at": "O114 O121", "share_percent": 41, "mixed_with": "Al–O stretch of OH on two Al (30%)", "coupling_percent": 7, "modes": 1, "harmonic_per_cm": {"r²SCAN+rVV10": 662, "rev-vdW-DF2": 651, "PBEsol": 651}, "normal_intensity_km_per_mol": {"r²SCAN+rVV10": 0.2, "rev-vdW-DF2": 5.5, "PBEsol": 11}}, {"assignment": "skeletal bend at CH on two C and Ru", "at": "C158 C159 C160 C161", "share_percent": 47, "modes": 2, "harmonic_per_cm": {"r²SCAN+rVV10": 613, "rev-vdW-DF2": 596, "PBEsol": 601}, "range_per_cm": [599, 633], "by_field_per_cm": {"normal": 601, "in_plane": 617}}, {"assignment": "Al–O stretch of OH on two Al and Ru", "at": "O128", "share_percent": 52, "coupling_percent": 5, "modes": 1, "harmonic_per_cm": {"r²SCAN+rVV10": 586, "rev-vdW-DF2": 566, "PBEsol": 572}, "normal_intensity_km_per_mol": {"r²SCAN+rVV10": 0.6, "rev-vdW-DF2": 6.4, "PBEsol": 4.1}, "bond_Å": {"r²SCAN+rVV10": 1.865, "rev-vdW-DF2": 1.877, "PBEsol": 1.88}, "force_constant_eV_per_Å2": 7.3}, {"assignment": "antisymmetric Al–O stretch of OH on two Al", "at": "O114 O121", "share_percent": 48, "coupling_percent": 5, "modes": 1, "harmonic_per_cm": {"r²SCAN+rVV10": 584, "rev-vdW-DF2": 572, "PBEsol": 568}, "bond_Å": {"r²SCAN+rVV10": 1.88, "rev-vdW-DF2": 1.89, "PBEsol": 1.886}, "force_constant_eV_per_Å2": 6.8}, {"assignment": "skeletal bend at C on O and Ru", "at": "C174", "share_percent": 31, "mixed_with": "skeletal bend at Ru on six C and O (26%)", "coupling_percent": 4, "modes": 1, "harmonic_per_cm": {"r²SCAN+rVV10": 568, "rev-vdW-DF2": 543, "PBEsol": 553}}, {"assignment": "Ru–C stretch of C on O and Ru", "at": "C170", "share_percent": 28, "mixed_with": "skeletal bend at C on O and Ru (27%); skeletal bend at Ru on six C and O (18%)", "modes": 1, "harmonic_per_cm": {"r²SCAN+rVV10": 511, "rev-vdW-DF2": 496, "PBEsol": 507}, "harmonic_with_D_per_cm": 493, "in_plane_intensity_km_per_mol": {"PBEsol": 0.3}, "bond_Å": {"r²SCAN+rVV10": 1.868, "rev-vdW-DF2": 1.879, "PBEsol": 1.866}, "force_constant_eV_per_Å2": 12.5}, {"assignment": "antisymmetric Ru–C stretch of C on O and Ru", "at": "C170 C174", "share_percent": 57, "mixed_with": "skeletal bend at Ru on six C and O (20%)", "modes": 1, "harmonic_per_cm": {"r²SCAN+rVV10": 495, "rev-vdW-DF2": 482, "PBEsol": 495}, "harmonic_with_D_per_cm": 490, "bond_Å": {"r²SCAN+rVV10": 1.874, "rev-vdW-DF2": 1.883, "PBEsol": 1.869}, "force_constant_eV_per_Å2": 11.4}, {"assignment": "symmetric Ru–C stretch of C on O and Ru", "at": "C170 C174", "share_percent": 62, "mixed_with": "skeletal bend at C on O and Ru (19%)", "modes": 1, "harmonic_per_cm": {"r²SCAN+rVV10": 490, "rev-vdW-DF2": 475, "PBEsol": 483}, "harmonic_with_D_per_cm": 481, "bond_Å": {"r²SCAN+rVV10": 1.873, "rev-vdW-DF2": 1.883, "PBEsol": 1.868}, "force_constant_eV_per_Å2": 11.6}, {"assignment": "Ru–C stretch of CH on two C and Ru", "at": "C161", "share_percent": 28, "mixed_with": "skeletal bend at CH on two C and Ru (27%)", "coupling_percent": 8, "modes": 1, "harmonic_per_cm": {"r²SCAN+rVV10": 442, "rev-vdW-DF2": 428, "PBEsol": 432}, "harmonic_with_D_per_cm": 409, "normal_intensity_km_per_mol": {"r²SCAN+rVV10": 0.0, "rev-vdW-DF2": 0.3, "PBEsol": 0.1}, "bond_Å": {"r²SCAN+rVV10": 2.131, "rev-vdW-DF2": 2.142, "PBEsol": 2.132}, "force_constant_eV_per_Å2": 7.0}, {"assignment": "skeletal bend at C on O and Ru", "at": "C170 C174", "share_percent": 43, "mixed_with": "skeletal bend at Ru on six C and O (23%)", "coupling_percent": 5, "modes": 1, "harmonic_per_cm": {"r²SCAN+rVV10": 439, "rev-vdW-DF2": 422, "PBEsol": 428}, "normal_intensity_km_per_mol": {"r²SCAN+rVV10": 0.0, "rev-vdW-DF2": 0.2, "PBEsol": 0.6}}, {"assignment": "Ru–C stretch of CH on two C and Ru", "at": "C159 C160", "share_percent": 55, "mixed_with": "skeletal bend at CH on two C and Ru (17%)", "modes": 1, "harmonic_per_cm": {"r²SCAN+rVV10": 383, "rev-vdW-DF2": 375, "PBEsol": 388}, "harmonic_with_D_per_cm": 352, "normal_intensity_km_per_mol": {"r²SCAN+rVV10": 0.1, "rev-vdW-DF2": 0.2, "PBEsol": 0.0}, "bond_Å": {"r²SCAN+rVV10": 2.205, "rev-vdW-DF2": 2.209, "PBEsol": 2.186}, "force_constant_eV_per_Å2": 6.2}], "strongest_left_out_for_their_coupling": ["Al–O stretch of OH on two Al", "bend of OH on two Al", "skeletal bend at Al on six O", "Al–O stretch of OH on two Al and Ru", "symmetric Al–O stretch of OH on two Al", "Ru–C stretch of CH on two C and Ru"]}, "difference_spectrum": {"about": "r²SCAN+rVV10's harmonic spectrum of the moving groups alone, after the step less before, for a field along the normal, with Gaussian lines 20 cm⁻¹ wide at half height. These are its largest peaks above 1070 cm⁻¹ that come from the bands given, each as the km/mol of one line of the same height. A band that only shifts makes a loss beside a gain, though one of the two can be too low or too weak to be listed. Gases aren't included. Nor are any groups that were held, whose intensities can change by as much or more, as an adsorbate screens or turns them.", "peaks": [{"per_cm": 3857, "mostly": "O–H stretch of weakly hydrogen-bonded OH on two Al"}, {"per_cm": 3806, "mostly": "O–H stretch of OH on two Al"}, {"per_cm": 3760, "mostly": "O–H stretch of weakly hydrogen-bonded OH on two Al"}, {"per_cm": 3468, "mostly": "O–H stretch of hydrogen-bonded OH on two Al and Ru"}, {"per_cm": 3111, "gain": 9.9, "mostly": "C–H stretch of CH on two C and Ru"}, {"per_cm": 3041, "gain": 1.5, "mostly": "C–H stretch of CH₂ on two C"}, {"per_cm": 2999, "gain": 50, "mostly": "symmetric C–H stretch of CH₂ on two C"}, {"per_cm": 1966, "mostly": "C–O stretch of CO on Ru"}, {"per_cm": 1419, "gain": 1.7, "mostly": "bend of CH on two C and Ru"}, {"per_cm": 1272, "gain": 1.5, "mostly": "twist of CH₂ on two C"}, {"per_cm": 1206, "mostly": "twist of CH₂ on two C"}, {"per_cm": 1107, "mostly": "bend of OH on two Al and Ru"}], "held_groups": "By PBEsol's forces in fields of ±0.1 V/Å, and with each bond as a local mode, the held bonds' stretches' summed normal intensity goes from 85 to 75 km/mol for 16 O–H."}, "run_times": ["r²SCAN+rVV10 relaxation in VASP, after a rough warm-up in PBEsol, 2 runs (154 to 173 atoms): 2,614 to 3,124 s each on 32 vCPUs (AMD EPYC).", "r²SCAN+rVV10 force constants and dipole derivatives by finite differences in VASP, after a rough warm-up in PBEsol, 13 runs (154 to 173 atoms): 2,465 to 10,897 s each on 32 vCPUs (AMD EPYC, Intel Xeon).", "rev-vdW-DF2 relaxation in VASP, after a rough warm-up in PBEsol, 2 runs (154 to 173 atoms): 1,733 to 3,267 s each on 16 vCPUs (AMD EPYC, Intel Xeon).", "rev-vdW-DF2 force constants and dipole derivatives by finite differences in VASP, after a rough warm-up in PBEsol, 10 runs (154 to 173 atoms): 1,138 to 10,596 s each on 16 vCPUs (AMD EPYC).", "PBEsol relaxation in VASP, after a rough warm-up in PBEsol, 2 runs (154 to 173 atoms): 1,087 to 2,126 s each on 16 vCPUs (Intel Xeon).", "PBEsol force constants and dipole derivatives by finite differences in VASP, after a rough warm-up in PBEsol, 10 runs (154 to 173 atoms): 1,126 to 8,820 s each on 16 vCPUs (AMD EPYC, Intel Xeon).", "PBEsol Born charges by perturbation theory in VASP, after a rough warm-up in PBEsol, 2 runs (154 to 173 atoms): 2,420 to 3,794 s each on 16 vCPUs (AMD EPYC).", "PBEsol forces in two fields along the normal in VASP, after a rough warm-up in PBEsol, 2 runs (154 to 173 atoms): 464 to 721 s each on 16 vCPUs (AMD EPYC)."]}